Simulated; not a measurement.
{"formula": "V2RuRh3", "space_group": "P2/m", "property": "altermagnetism and spin splitting", "method": {"name": "r²SCAN", "program": "dft", "known_error": "Its classing of a given order agreed with a second analysis for all 137 antiferromagnets in our tests, so it is as sure as the calculated order and structure."}, "caution": "The crystal's structure or ground state is in some doubt; see the notes after the results.", "structure": {"cell": {"a": 4.649, "b": 2.692, "c": 6.616, "beta": 102.56}, "sites": [["V", "2m", 0.223, 0, 0.6682], ["Ru", "1a", 0, 0, 0], ["Rh", "1e", 0.5, 0.5, 0], ["Rh", "2n", 0.2685, 0.5, 0.3387]], "relaxed_in": "r²SCAN", "starting_structure": "a calculated one from the Alexandria database"}, "values": {"is_altermagnet": false, "largest_spin_moment_within_a_sphere_μB": 0.73}, "ground_state": {"method": "r²SCAN", "program": "dft", "energy_above_hull_meV_per_atom": 68, "magnetic_order": "antiferromagnetic"}, "notes_on_the_results": {"notes": ["In the calculated order, spins are opposed in 2/3 of the V–V pairs at 2.69 Å and in none at 3.75 Å. The real crystal's pattern can be another.", "It isn't an altermagnet, since a translation takes one spin's atoms to the other's, which makes the two spins' bands the same at every k-point. None of the orders that were searched is one.", "The remaining notes are on the crystal's structure and ground state.", "Only some starts reach its moments, and DFT often gives such a metal moments that the real one lacks, so this one's may not be real."]}}